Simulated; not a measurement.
{"formula": "Hf2IrGe2", "space_group": "C2/m", "property": "electric field gradients and quadrupole couplings", "method": {"name": "r²SCAN", "program": "dft", "known_error": "These runs use's own PAW data, which differ from the ground state's."}, "notes": ["The gradients are for atoms at rest. Vzz is the tensor's principal value of largest size. A coupling is the size of eQVzz/h, for the isotope's tabulated quadrupole moment Q (Stone, IAEA, INDC(NDS)-0833, 2021). A site's number counts its element's sites in the structure's order.", "Spin–orbit coupling is left out, which can move the gradients at and beside Hf and Ir. In our tests it moved some heavy elements' by next to nothing, and Bi's in Bi₂Se₃ by over half."], "caution": "Some of these results are doubtful; see the notes after them.", "values": {"sites": {"Hf1": {"Vzz_1e21_V_per_m2": -20.4, "asymmetry": 0.45, "isotope": "177Hf", "quadrupole_coupling_size_MHz": 1663, "highest_NQR_line_MHz": 349}, "Hf2": {"Vzz_1e21_V_per_m2": -5.21, "asymmetry": 0.43, "isotope": "177Hf", "quadrupole_coupling_size_MHz": 424, "highest_NQR_line_MHz": 89.1}, "Ir": {"Vzz_1e21_V_per_m2": 12.6, "asymmetry": 0.95, "Vzz_axis": "at 62° to its shortest bond (to Ge)", "isotope": "191Ir", "quadrupole_coupling_size_MHz": 249, "highest_NQR_line_MHz": 142}, "Ge1": {"Vzz_1e21_V_per_m2": 8.52, "asymmetry": 0.46, "isotope": "73Ge", "quadrupole_coupling_size_MHz": 40.4, "highest_NQR_line_MHz": 6.62}, "Ge2": {"Vzz_1e21_V_per_m2": 5.26, "asymmetry": 0.17, "isotope": "73Ge", "quadrupole_coupling_size_MHz": 24.9, "highest_NQR_line_MHz": 4.14}}}, "structure": {"cell": {"a": 9.929, "b": 4.029, "c": 9.877, "beta": 116.72}, "sites": [["Hf", "4i", 0.0065, 0, 0.1778], ["Hf", "4i", 0.1828, 0, 0.6143], ["Ir", "4i", 0.2837, 0, 0.1742], ["Ge", "4i", 0.3567, 0, 0.9544], ["Ge", "4i", 0.4564, 0, 0.6125]], "relaxed_in": "r²SCAN", "starting_structure": "a calculated one from the Alexandria database"}, "ground_state": {"method": "r²SCAN", "program": "dft", "energy_above_hull_meV_per_atom": 42, "magnetic_order": "none"}, "notes_on_the_results": {"notes": ["By Löwdin's projections in the DFT code, Ir's d orbitals hold 8.03 electrons, and dxy + dx²−y² − (dxz + dyz)/2 − dz² is +0.01, with z along the axis of Vzz. These counts move charge from anions to cations, so they compare only between sites with like neighbours, and to about 0.03 electron. A positive imbalance makes Vzz more positive, but uneven p orbitals, which aren't counted, often outweigh it.", "The gradient at Ir is less sure than the known error says.", "At Hf1, Hf2, Ge1 and Ge2, a coarser mesh of k-points may change the gradient by up to a quarter, or by 0.04 × 10²¹ V/m² where it is small.", "Where the asymmetry is near 1, Vzz's sign and axis say little.", "The remaining notes are on the crystal's structure and ground state.", "Another structure of this formula, one from Alexandria in space group P4/mbm, lies 5 meV per atom below the crystal."]}, "run_times": {"this_property": ["r²SCAN single point with electric field gradients (10 atoms, 2,400 k-points): 78 s on 16 vCPUs (Intel Xeon).", "r²SCAN single point with electric field gradients on a coarser k-mesh as a check (10 atoms, 1,024 k-points): 54 s on 16 vCPUs (Intel Xeon).", "r²SCAN single point (10 atoms, 540 k-points): 40 s on 16 vCPUs (Intel Xeon).", "Together these used 46 vCPU-minutes."]}}